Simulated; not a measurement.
{"formula": "Ba2Sr2BiSbO", "space_group": "I4mm", "property": "second-order optical susceptibility", "method": {"name": "r²SCAN perturbation theory to third order, for the electrons at low frequency with the ions held, on the structure from r²SCAN+rVV10", "program": "The DFT code, with our own scripts for the figures over directions", "known_error": "In our tests on CdTe, ZnGeP₂, GaAs and ZnO, whose gaps in r²SCAN are under 1.5 eV, the largest entries were 1.2, 1.2, 1.35 and 3.2 times those measured with infrared light (ZnO's by Zu et al., arXiv:2304.14532), and a smaller entry was far rougher."}, "notes": ["The response has local fields but no excitons, and keeps r²SCAN's own gap, which is about 0.8 eV on its k-mesh, though a mesh can miss the band edges.", "d is half of χ⁽²⁾, in Voigt's notation with x, y and z along a, b and c. Symmetry, and Kleinman's at low frequency, gives the entries that aren't listed, and all change sign in the inverted crystal.", "A powder's d is Kurtz and Perry's root mean square over orientations, which ignores phase matching. The largest d is a size, without its sign.", "If spin–orbit coupling, which this response leaves out, makes the real gap narrower than r²SCAN's is without it, the electrons' response is probably larger, and if it closes or inverts the gap these values don't hold.", "Where a cation has a lone pair, as Pb, Bi and Sn can, r²SCAN can greatly overstate the polar distortion, as it did in PbTiO₃ and Sn₂P₂S₆.", "The tests that give the known error had no compound of Bi.", "The remaining notes are on the crystal's structure and ground state.", "The ground state's two gaps alone don't show whether spin–orbit coupling has inverted the bands.", "Without spin–orbit coupling, the gap in r²SCAN+rVV10 of a compound of Pb, Bi or Po can be far wider than the real one, as it is in PbTe and Bi₂Te₃.", "With spin–orbit coupling a gap in r²SCAN+rVV10 is usually too narrow, unless the bands are inverted, so it needn't be nearer the real one than the gap without."], "values": {"powder_d_pm_per_V": 4.41, "largest_d_with_pump_and_harmonic_polarised_alike_pm_per_V": 10.0, "light_polarised_for_that_d": "along c", "d_pm_per_V": {"d33": 10.0, "d31": 0.46}, "refractive_indices_for_light_polarised": {"across c": 2.908, "along c": 2.686}, "miller_ratio_pm_per_V": 0.013}, "structure": {"cell": {"a": 5.078, "c": 18.033}, "sites": [["Ba", "2a", 0, 0, 0], ["Ba", "2a", 0, 0, 0.3345], ["Sr", "4b", 0, 0.5, 0.1631], ["Bi", "2a", 0, 0, 0.798], ["Sb", "2a", 0, 0, 0.5322], ["O", "2a", 0, 0, 0.1591]], "relaxed_in": "r²SCAN+rVV10", "starting_structure": "a calculated one from the Open Quantum Materials Database"}, "ground_state": {"method": "r²SCAN+rVV10", "program": "dft", "energy_above_hull_meV_per_atom": 0, "magnetic_order": "none"}, "notes_on_the_results": {"notes": ["Miller's ratio is the powder's d over the cube of the mean linear susceptibility. The run bounds its own numerical error at 0.04 pm/V in an entry of d."]}, "run_times": {"this_property": ["r²SCAN DFPT Raman tensors and χ⁽²⁾ with their ground state (7 atoms, 5×5×5 k-mesh, 12×12×12 k-mesh for the density and further k-points of its own for the field's response): 5.7 min on 16 vCPUs (AMD EPYC)."]}}